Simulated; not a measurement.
{"formula": "BaCoGe", "space_group": "P4/nmm", "property": "orbital make-up of the electronic states", "method": {"name": "r²SCAN+rVV10, with Löwdin's projections of the states", "program": "our DFT code", "known_error": "In our tests on 61 crystals, our DFT code and VASP agreed within 0.05 eV on a centre and 1 point on a share nine times in ten, but another choice of orbitals often changes a share by 10 to 60% of itself, and typically moves a centre by 0.1 eV, or by 0.3 for an early metal's d and 0.7 for a metal's p."}, "notes": ["Our DFT code projects the states on free atoms' orbitals, made orthogonal by Löwdin's method, and our own script averages over energy, so counts and shares are approximate.", "A shell's centre is the mean energy of the middle 80% of its filled states, over all its element's atoms, and its marks are the means around their 10% and 90% points. Its count includes its share of the bonds, so a formally empty shell has one too.", "Energies are from the Fermi level, and states are counted down to −12 eV, or −17 for Ba 5p, Ge 4s and Ge 4p. A shell may have gaps between its marks, so its centre is a mean and needn't be a level. Weight in a distant band can pull a mark far out, and the centre too.", "Densities of states are of both spins, and are converged to about 5%, except beside narrow peaks and in dips. Those at the Fermi level are averaged over about 0.1 eV, so beside a steep edge they take in its tail.", "The rest of the states lies in shells that aren't named, such as most elements' outer s, or in no orbital, as between the atoms. Most metals' empty p shells aren't projected on, so their neighbours' counts and shares take in part of that weight.", "The empty d shell of Ba is projected on for the shares, and not for the counts.", "The d shell of Ba is wide enough to take in part of the neighbours' states, so its weight at the Fermi level can be too high.", "These states are calculated without spin–orbit coupling, which would split Ba 5p.", "The remaining notes are on the crystal's structure and ground state.", "r²SCAN puts the magnetic metals Cr, Fe and Co too low in energy beside many of their compounds, so one that has been made can seem unstable, most of all where that element is among its competing phases.", "r²SCAN+rVV10 can give a metal moments that are too large, or that the real one lacks, and can choose the wrong order."], "caution": "The crystal's structure or ground state is in some doubt; see the notes after the results.", "values": {"filled_shells": {"Ba 5p": {"electrons_per_atom": 6.0, "centre_eV": -13.98, "lower_mark_eV": -14.3, "upper_mark_eV": -13.6}, "Co 3d": {"electrons_per_atom": 7.9, "centre_eV": -2.14, "lower_mark_eV": -3.7, "upper_mark_eV": -0.8}, "Ge 4s": {"electrons_per_atom": 1.6, "centre_eV": -8.61, "lower_mark_eV": -9.9, "upper_mark_eV": -4.6}, "Ge 4p": {"electrons_per_atom": 3.6, "centre_eV": -2.63, "lower_mark_eV": -5.1, "upper_mark_eV": -0.8}}, "states_at_the_fermi_level_per_eV_per_atom": 0.49, "mean_states_per_eV_per_atom_in_ranges_from_the_fermi_level": {"−1.5 to 0 eV": 0.96, "−0.3 to 0 eV": 0.64, "0 to 0.3 eV": 0.38, "0 to 1.5 eV": 0.76}, "shares_at_the_fermi_level_percent": {"Ba 5d": 41, "Co 3d": 28, "Ge 4p": 15, "Ge 4s": 1, "the rest": 14}, "states_at_the_fermi_level_per_eV_per_atom_of_its_element": {"Ba 5d": 0.61, "Co 3d": 0.41, "Ge 4s": 0.015, "Ge 4p": 0.22}}, "structure": {"origin_choice": 2, "cell": {"a": 4.112, "c": 9.851}, "sites": [["Ba", "2c", 0.25, 0.25, 0.2864], ["Co", "2a", 0.75, 0.25, 0], ["Ge", "2c", 0.25, 0.25, 0.8803]], "relaxed_in": "r²SCAN+rVV10", "starting_structure": "a calculated one from the Alexandria database"}, "ground_state": {"method": "r²SCAN+rVV10", "program": "our DFT code", "energy_above_hull_meV_per_atom": 137, "magnetic_order": "antiferromagnetic"}, "notes_on_the_results": {"notes": ["Within 1.5 eV of the Fermi level the density of states, per eV and atom and averaged over about 0.1 eV, is highest (1.84) at −0.85 eV. It stays above half of that from −1.33 to −0.68 eV. Within 1.5 eV of the Fermi level it is lowest (0.35) at +0.15 eV.", "The remaining notes are on the crystal's structure and ground state.", "In its magnetic order, a distortion strains the crystal by up to 1.1%, which is averaged out in the structure that is given."]}, "run_times": {"this_property": ["Our DFT code, r²SCAN+rVV10 single point with density of states, 2 runs (12 atoms, 144 k-points, 924-point k-mesh for the density of states, spin-polarised): 67 to 78 s each on 16 vCPUs (AMD EPYC).", "Of these, the runs added for the analysis of the shells (methods run: r²SCAN+rVV10) used 18 vCPU-minutes.", "Of these, the runs added for the analysis of the Fermi level (methods run: r²SCAN+rVV10) used 21 vCPU-minutes.", "A calculation may also rest on runs that weren't added for it."]}}